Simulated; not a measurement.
{"formula": "CuHg2GaSe4", "space_group": "I-4", "property": "surface energy and work function", "of": {"face": "(1 0 2)", "terminations": ["Se, with CuHg2GaSe2 at 0.14 Å beneath it as cut", "Se, with CuHg2GaSe2 at 0.18 Å beneath it as cut"]}, "method": {"name": "r²SCAN+rVV10 on a slab", "program": "dft", "known_error": "In our r²SCAN tests, work functions were 0.2 eV too low on average and up to 0.7 (37 faces of 16 crystals), and five elements' mean surface energies within 21% of measurement; compounds' are untested."}, "notes": ["The surface stress is rough: in our test on one face of a metal, it went from 0.8 to 1.9 N/m with the mesh and the thickness.", "The cut breaks 4.1 Hg–Se (2.66 to 2.68 Å), 2.1 Cu–Se (2.39 Å) and 2.1 Ga–Se (2.42 Å) bonds per nm², for the two new faces together.", "The slab's two sides differ, so its energy and stress are their means, and any pair of numbers is in the order of the terminations.", "The slab is bare and stoichiometric. A learned potential (PET-OMat) chose its cut and starting positions, from which r²SCAN+rVV10 relaxed it, with its middle held. A reconstruction may have been missed, and no other thickness was tried.", "The values leave out spin–orbit coupling.", "The remaining notes are on the crystal's structure and ground state.", "r²SCAN+rVV10 puts Cu's and Ag's filled d levels too high, so such a compound's gap is typically 0.6 to 1.1 eV too narrow, and can close."], "caution": "Some of these results are doubtful; see the notes after them.", "values": {"mean_surface_energy_J_per_m2": 0.44, "work_function_eV": null, "mean_tensile_surface_stress_averaged_over_directions_N_per_m": 0.3, "outer_atoms_move_out_from_slab_middle_A": [{"Se": 0.28}, {"Se": 0.01}]}, "structure": {"cell": {"a": 5.9, "c": 11.474}, "sites": [["Cu", "2a", 0, 0, 0], ["Hg", "2b", 0, 0, 0.5], ["Hg", "2c", 0, 0.5, 0.25], ["Ga", "2d", 0, 0.5, 0.75], ["Se", "8g", 0.2115, 0.2487, 0.8768]], "relaxed_in": "r²SCAN+rVV10", "starting_structure": "a calculated one from the Alexandria database", "slab": {"atoms": 40, "thickness_A": 10.3, "surface_cell": {"a": 5.9, "b": 16.46, "gamma": 90.0}}}, "ground_state": {"method": "r²SCAN+rVV10", "program": "dft", "energy_above_hull_meV_per_atom": 10, "magnetic_order": "none"}, "notes_on_the_results": {"notes": ["The crystal has next to no gap, but the slab has one of 0.74 eV, and its Fermi level is taken at the middle of that. So its levels are unreliable, and aren't given as values.", "Another cut of this face gives 0.52 J/m², as the mean of its two sides."]}, "run_times": {"this_property": ["The learned potential PET-OMat, first guess at the structure, which DFT may not use (8 atoms): 9 s on 4 vCPUs (AMD EPYC).", "The learned potential PET-OMat, screening and relaxations of candidate slabs, 3 runs (at most 112 atoms): from 56 s (1 face) to 4.1 min (14 faces) on 16 vCPUs, summing to 6.6 min.", "r²SCAN+rVV10 relaxation in a fixed cell, 5 runs (cell with vacuum): from 1.8 min (24 atoms, 36 k-points, 6 steps) to 10 min (48 atoms, 25 k-points, 17 steps) on 16 vCPUs (AMD EPYC), summing to 28 min.", "r²SCAN+rVV10 single point, 9 runs: from 34 s (8 atoms, 1,024 k-points) to 6.2 min (80 atoms, 20 k-points, cell with vacuum) on 16 vCPUs, summing to 22 min.", "r²SCAN+rVV10 single point with band energies, 4 runs (cell with vacuum): from 2.0 min (24 atoms, 64 k-points, bands at 20 k-points) to 10 min (80 atoms, 20 k-points, bands at 14 k-points) on 16 vCPUs (AMD EPYC), summing to 18 min.", "Together these used 20 vCPU-hours.", "These runs were for 5 cuts of its faces together."]}}